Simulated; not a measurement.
{"formula": "YCoPd2Ga4", "space_group": "R-3m", "property": "relaxed structure and formation energy", "method": {"name": "r²SCAN", "program": "dft", "known_error": "On magnetic metals in our tests, it missed measured formation enthalpies by 0.08 eV per atom and volumes by 2% on average. Its competing phases and elements may have used any of our builds. Put on one zero, their energies agreed within 0.13 meV per atom in nine of ten, but about one magnetic run in fifty ended in another state."}, "notes": ["A learned potential took the relaxation's first steps, and DFT finished it. No distortion of lower symmetry was looked for, except any that an order of spins or orbitals brings, so the crystal may be unstable against one.", "The hull is built from a list of measured and predicted phases of these elements, in the same method. Most of those were relaxed by a learned potential and then loosely by DFT, which in a few left the potential's cell as it was.", "In our tests the cohesive energies of 22 transition metals missed by 0.4 eV per atom on average, and a compound carries its elements' errors in proportion.", "The states at the Fermi level are averaged over about 0.1 eV.", "A label such as Ga1 counts that element's sites, in the structure's order.", "Our list of phases has no other structure of this formula, so none was compared.", "r²SCAN puts the magnetic metals Cr, Fe and Co too low in energy beside many of their compounds, so one that has been made can seem unstable, most of all where that element is among its competing phases. In our tests, the formation energies of CoSb, Co₂P, Zr₂Co, HfCo₂, FeGe, FeSi and Cr₃Si lay about 0.1 to 0.2 eV per atom above measured ones, but those of Pt's alloys with Cr or Fe (CrPt₃, FePt, FePt₃ and Fe₃Pt) lay about as far below.", "r²SCAN can give a metal moments that are too large, or that the real one lacks, and can choose the wrong order."], "caution": "Some of these results are doubtful; see the notes after them.", "values": {"formation_energy_eV_per_atom": -0.565, "energy_above_hull_meV_per_atom": 77, "cohesive_energy_eV_per_atom": 4.12, "band_gap_eV": 0.0, "states_at_fermi_level_per_eV_per_atom": 0.36, "unenhanced_sommerfeld_coefficient_mJ_per_K2_per_mol_of_atoms": 0.85, "density_g_per_cm3": 8.1, "volume_Å3_per_atom": 16.38, "magnetic_order": "antiferromagnetic", "kind_of_order_is_decided_in_this_method": true, "net_moment_μB_per_formula_unit": 0.0, "dimensions_of_bonding": 3, "is_polar": false, "nearest_neighbours_Å": {"Co–Ga": 2.53, "Pd–Ga": 2.53, "Y–Ga": 2.99}, "neighbours": {"Y": "8 Ga (6 at 2.99 and 2 at 3.44 Å) and 6 Pd at 3.46 Å", "Co": "8 Ga (2 at 2.53 and 6 at 2.57 Å) and 6 Pd at 3.03 Å", "Pd": "7 Ga (3 at 2.53, 3 at 2.62 and 1 at 2.65 Å), 3 Co at 3.03 Å and 3 Y at 3.46 Å", "Ga1": "3 Co at 2.57 Å, 4 Pd (3 at 2.62 and 1 at 2.65 Å), 6 Ga (3 at 2.95 and 3 at 2.96 Å) and 1 Y at 3.44 Å", "Ga2": "1 Co at 2.53 Å, 3 Pd at 2.53 Å, 3 Ga at 2.96 Å and 3 Y at 2.99 Å"}, "lowest_mixture_of_other_formulas": [{"formula": "Y2Pd3Ga5", "space_group": "Ibam", "share_of_atoms": 0.625, "formation_energy_eV_per_atom": -0.82, "structure_is_from": "Alexandria"}, {"formula": "CoGa", "space_group": "Pm-3m", "share_of_atoms": 0.25, "formation_energy_eV_per_atom": -0.189, "structure_is_from": "the Materials Project"}, {"formula": "PdGa", "space_group": "P2_13", "share_of_atoms": 0.125, "formation_energy_eV_per_atom": -0.656, "structure_is_from": "the Materials Project"}], "energy_above_that_mixture_meV_per_atom": 77}, "structure": {"cell": {"a": 4.206, "c": 25.668}, "sites": [["Y", "3a", 0, 0, 0], ["Co", "3b", 0, 0, 0.5], ["Pd", "6c", 0, 0, 0.2372], ["Ga", "6c", 0, 0, 0.1341], ["Ga", "6c", 0, 0, 0.4013]], "relaxed_in": "r²SCAN", "before_relaxation": {"source": "a calculated one from the Alexandria database", "space_group": "R-3m", "cell": {"a": 4.23, "c": 25.802}, "sites": [["Y", "3a", 0, 0, 0], ["Co", "3b", 0, 0, 0.5], ["Pd", "6c", 0, 0, 0.2382], ["Ga", "6c", 0, 0, 0.1357], ["Ga", "6c", 0, 0, 0.4009]]}}, "notes_on_the_results": {"notes": ["The formation energy is relative to hcp Y (ferromagnetic in r²SCAN, unlike the real metal; the moments lower that metal by about 40 meV per Y atom), ferromagnetic fcc Co (lower in r²SCAN than its usual form), fcc Pd (ferromagnetic in r²SCAN, unlike the real metal; the moments lower that metal by about 10 meV per Pd atom) and α-Ga.", "In its magnetic order, a distortion strains the crystal by up to 0.5%, which is averaged out in the structure that is given."]}, "run_times": {"relaxation_and_ground_state": ["The learned potential PET-OMat, first guess at the structure, which DFT may not use (8 atoms): 8 s on 4 vCPUs (Intel Xeon).", "r²SCAN single point, 4 runs (8 atoms): from 9 s (392 k-points, light settings) to 19 s (432 k-points, spin-polarised, light settings) on 4 vCPUs (Intel Xeon), summing to 57 s.", "r²SCAN single point, 8 runs (spin-polarised): from 7 s (8 atoms, 784 k-points) to 35 s (32 atoms, 108 k-points, light settings) on 16 vCPUs, summing to 2.5 min.", "r²SCAN relaxation, 2 runs (spin-polarised): 9 s (8 atoms, 392 k-points, 6 steps) and 20 s (16 atoms, 162 k-points, 5 steps) on 16 vCPUs (AMD EPYC).", "r²SCAN single point with band energies (16 atoms, 392 k-points, bands at 254 k-points, spin-polarised): 94 s on 16 vCPUs (Intel Xeon).", "Together these used 77 vCPU-minutes."]}}